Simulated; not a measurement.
{"formula": "Ca3Al2", "space_group": "P4_2/mnm", "property": "orbital make-up of the electronic states", "method": {"name": "r²SCAN, with Löwdin's projections of the states", "program": "our DFT code", "known_error": "In our tests on 61 crystals, our DFT code and VASP agreed within 0.05 eV on a centre and 1 point on a share nine times in ten, but another choice of orbitals often changes a share by 10 to 60% of itself, and typically moves a centre by 0.1 eV, or by 0.3 for an early metal's d and 0.7 for a metal's p."}, "notes": ["Our DFT code projects the states on free atoms' orbitals, made orthogonal by Löwdin's method, and our own script averages over energy, so counts and shares are approximate."], "caution": "Some of these results are doubtful; see the notes after them.", "values": {"filled_shells": null, "shares_at_the_fermi_level_percent": null}, "structure": {"cell": {"a": 8.626, "c": 7.762}, "sites": [["Ca", "4d", 0, 0.5, 0.25], ["Ca", "4f", 0.1517, 0.1517, 0], ["Ca", "4g", 0.2916, 0.7084, 0], ["Al", "8j", 0.3864, 0.3864, 0.1833]], "relaxed_in": "r²SCAN", "starting_structure": "a calculated one from the Alexandria database"}, "ground_state": {"method": "r²SCAN", "program": "our DFT code", "energy_above_hull_meV_per_atom": 18, "magnetic_order": "ferromagnetic", "kind_of_order_is_decided_in_this_method": false}, "notes_on_the_results": {"notes": ["A run for this analysis departs from the ground state's: a moment differs by 0.68 μB. So one of the two isn't converged, or they are in different states. For that reason its figures, which follow, don't count as the crystal's values. Filled states per atom, of the shells that this analysis covers, with their centre, and in brackets their mean energies around the 10% and the 90% mark: Al 3p, 3.1 electrons at −1.66 eV (−4.26 to −0.34). Energies are from the Fermi level, and states are counted down to −17 eV. A shell may have gaps between its marks, and a little weight in a distant band can pull either one far out.", "A run for this analysis departs from the ground state's: a moment differs by 0.68 μB. So one of the two isn't converged, or they are in different states. For that reason its figures, which follow, don't count as the crystal's values. States at the Fermi level, per eV and per atom of each element: Ca 3d 0.488 and Al 3p 0.422. So the states there are 50% Ca 3d, 29% Al 3p and 21% in other orbitals. The d shell of Ca is wide enough to take in part of its neighbours' states, so its share can be too high. All the states, of both spins, per eV and atom: 0.585 at the Fermi level. Below it they average 0.723 over 0.3 eV and 0.632 over 1.5 eV, and above it 0.749 and 0.843. Within 1.5 eV of the Fermi level, and averaged over about 0.1 eV, that density is highest (1.13) at +1.25 eV. It is lowest (0.39) at −0.70 eV.", "The remaining notes are on the crystal's structure and ground state.", "The magnetic order is undecided, since a rougher run with opposed spins, which are slight within the atomic spheres, ended near or below parallel spins and wasn't followed up. DFT often gives a metal weak moments that the real one lacks, so this one's may not be real."]}, "run_times": {"this_property": ["Our DFT code, r²SCAN single point with density of states, 8 runs (20 atoms, 576-point k-mesh for the density of states, spin-polarised): from 87 s (80 k-points) to 2.5 min (7×7×7 k-mesh) on 16 vCPUs (AMD EPYC), summing to 15 min.", "Of these, the runs added for the analysis of the shells (methods run: r²SCAN) used 2.1 vCPU-hours.", "Of these, the runs added for the analysis of the Fermi level (methods run: r²SCAN) used 2.0 vCPU-hours.", "A calculation may also rest on runs that weren't added for it."]}}